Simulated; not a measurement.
{"material": "Al0.67Sc0.33N with Mg on 4.17% of the cation sites and Ti on 4.17% of the cation sites, stress-free", "series": ["Wurtzites with 2 Mg on cation sites and 2 Ti on cation sites, in a cell of 48 formula units, stress-free: the host changes", "Al0.67Sc0.33N with n Mg on cation sites and n Ti on cation sites, in a cell of 48 formula units, stress-free: the number n changes", "Al0.67Sc0.33N with 2 X on cation sites and 2 Ti on cation sites, in a cell of 48 formula units, stress-free: the element X changes", "Al0.67Sc0.33N with 2 Mg on cation sites and 2 X on cation sites, in a cell of 48 formula units, stress-free: the element X changes"], "method": "Plane-wave PAW DFT in our DFT code, with static nuclei, in a neutral periodic cell of 48 formula units, Al28Sc16Ti2Mg2N48. Structures were searched with the learned potential PET-MAD, which also proposed the steps, and relaxed on r²SCAN+rVV10's forces at the k-point (¼, ¼, ¼). Values in r²SCAN, PBEsol and LDA are each relaxed again in that functional, on its own lattice, and HSE06's are single points on the r²SCAN+rVV10 structures. Energies, gaps and charges are taken on four k-points that include Γ, after a search for lower electronic states, which also tries spin in the main method, and in the others if the gap is narrow. A gap is between the last filled and the first empty level there, a defect's included. The smooth cutoff is centred at 570 eV, or 510 eV in HSE06. The cell's size and c/a are free, and it keeps its hexagonal shape. The cations are in one fixed quasi-random arrangement. Coordinations are Hoppe's effective ones, with their weighted bond lengths. The dopants' and vacancies' sites aren't searched again in the reversed state, so it can differ in energy. Uniform reversal is a climbing elastic band on which the columns of atoms along c are held in step. The atoms are otherwise free. A barrier is its top over the starting state. That top wasn't tested for a second unstable direction, so a lower way may lie beside it. The polarisation is half the charge that a reversal moves along c, by Berry phases. Those phases, and the images' and the reversed state's energies, are at (¼, ¼, ¼). The steepest slope is the field along c at which the band's own path would run downhill throughout. Nothing is relaxed in a field, so it only estimates the intrinsic coercive field. Real films switch by nuclei and moving walls, at lower fields. The free path holds no atoms, and its barrier depends on the cell's size. It was searched with PET-MAD, on which its way between the saddles rests. The other methods have only the saddle that is highest in the main one.", "known_errors": ["The checks against measurements give mean differences, for r²SCAN+rVV10 unless another method is named. Our marks were set beforehand. A value's is in brackets, and changes between compositions or stresses have to be within 50% of their size, with 80% going the right way.", "The polarisation, against the remanent one of AlScN, AlBN, AlYN, AlGdN, GaScN and ZnMgO films: 7% off on 15 values (mark 10%); the changes are 37% off; 6 of 6 go the right way. This met our marks.", "The steepest slope of a uniform reversal's energy against its polarisation, in stress-free cells, against alloy films' coercive fields: 4.0 times as large on 9 values (mark 50%). This missed our marks. In clamped AlScN it's 6 times. Films switch by nuclei and moving walls.", "That slope's relative changes, against those of coercive fields: the changes are 39% off; 12 of 14 go the right way. This met our marks.", "Barriers have no measured values. Other dopants weren't checked, nor the effects of vacancies.", "VASP's r²SCAN+rVV10 differs by 1% on 6 barriers (of 228 meV per formula unit on average).", "In undoped crystals, on 24 barriers (of 409 meV per formula unit on average), the differences from the RPA are 3% for r²SCAN+rVV10, 4% for r²SCAN, 8% for PBEsol, 4% for LDA and 2% for HSE06.", "The free path is searched twice, the second time harder, and the lower sound one is kept. ", "Our DFT code warns that the Berry phases' mesh is coarse, but 2×2×4 k-points changed 7 polarisations by 0.2% at most.", "Another quasi-random arrangement of the dopants changed 12 uniform barriers by 4% on average, and 19 meV per formula unit at most."], "starting_state": {"r²SCAN+rVV10": {"a_A": 3.286, "c_A": 4.985, "c_over_a": 1.517, "mean_u": 0.3976, "least_and_most_buckling_of_a_column_A": [0.33, 0.62], "volume_per_cation_site_A3": 23.31, "by_element": {"Al": {"coordination": 4.0, "bond_A": 1.908, "bader_charge_e": 2.49}, "Sc": {"coordination": 4.0, "bond_A": 2.075, "bader_charge_e": 1.88}, "Ti": {"coordination": 3.9, "bond_A": 1.936, "bader_charge_e": 2.03}, "Mg": {"coordination": 4.0, "bond_A": 2.059, "bader_charge_e": 1.69}, "N": {"coordination": 3.8, "bond_A": 1.954, "bader_charge_e": -2.24}}}, "gap_eV": {"r²SCAN+rVV10": 2.92, "HSE06": 3.8}}, "uniform_reversal": {"by the layered hexagonal structure": {"motion": "Each buckled layer flattens, and buckles the other way.", "barrier_meV_per_formula_unit": {"r²SCAN+rVV10": 53.2, "r²SCAN": 61.9, "PBEsol": 30.7, "LDA": 23.6, "HSE06": 52.8}, "polarisation_uC_per_cm2": {"r²SCAN+rVV10": 106.8, "r²SCAN": 108.1, "PBEsol": 103.8, "LDA": 102.6}, "steepest_slope_as_a_field_there_and_back_MV_per_cm": {"r²SCAN+rVV10": [9.1, 8.2], "r²SCAN": [10.2, 9.6], "PBEsol": [5.8, 5.1], "LDA": [4.9, 4.1]}, "reversed_state's_energy_meV_per_formula_unit": {"r²SCAN+rVV10": 7.1, "r²SCAN": 7.0, "PBEsol": 7.0, "LDA": 7.1}, "r²SCAN+rVV10": {"anions'_mean_travel_against_the_cations_A": 1.018, "effective_charge_of_an_anion_over_that_travel_e": -3.05, "images": {"charge_switched_uC_per_cm2": [0.0, 7.4, 16.9, 29.3, 45.3, 62.0, 108.6, 152.2, 168.2, 183.7, 196.4, 206.0, 213.5], "energy_meV_per_formula_unit": [0.0, 4.7, 16.6, 32.3, 45.9, 50.3, 40.3, 52.5, 48.6, 36.6, 22.1, 11.3, 7.1], "largest_force_left_eV_per_A": 0.05}}, "top": {"r²SCAN+rVV10": {"a_A": 3.409, "c_A": 4.447, "c_over_a": 1.304, "mean_u": 0.5397, "least_and_most_buckling_of_a_column_A": [-0.21, -0.11], "volume_per_cation_site_A3": 22.38, "by_element": {"Al": {"coordination": 4.1, "bond_A": 1.941, "bader_charge_e": 2.5}, "Sc": {"coordination": 4.6, "bond_A": 2.105, "bader_charge_e": 1.88}, "Ti": {"coordination": 4.2, "bond_A": 1.969, "bader_charge_e": 2.05}, "Mg": {"coordination": 4.3, "bond_A": 2.089, "bader_charge_e": 1.7}, "N": {"coordination": 4.1, "bond_A": 1.991, "bader_charge_e": -2.24}}}, "gap_eV": {"r²SCAN+rVV10": 1.66, "HSE06": 2.51}}}}, "lowest_free_path_found": {"search": "PET-MAD relaxed 10 paths, towards 1 reversed state. The one that was kept, by its r²SCAN+rVV10 top, began as the route by the layered hexagonal structure, taken as a moving front. It has 3 high summits in PET-MAD, of which r²SCAN+rVV10 refined 1.", "barrier_meV_per_formula_unit": {"r²SCAN+rVV10": 41.5, "PBEsol": 21.6, "LDA": 15.4}, "r²SCAN+rVV10": {"barrier_eV_per_cell": 1.99, "barrier_over_the_lowest_uniform_one": 0.78, "columns_at_the_top": {"under a fifth of the way": 0, "on their way": 24, "over four fifths of the way": 0}}, "top": {"r²SCAN+rVV10": {"a_A": 3.414, "c_A": 4.426, "c_over_a": 1.296, "mean_u": 0.5318, "least_and_most_buckling_of_a_column_A": [-0.3, 0.03], "volume_per_cation_site_A3": 22.34, "by_element": {"Al": {"coordination": 4.2, "bond_A": 1.943, "bader_charge_e": 2.51}, "Sc": {"coordination": 4.7, "bond_A": 2.115, "bader_charge_e": 1.88}, "Ti": {"coordination": 4.4, "bond_A": 1.99, "bader_charge_e": 2.06}, "Mg": {"coordination": 4.3, "bond_A": 2.102, "bader_charge_e": 1.7}, "N": {"coordination": 4.2, "bond_A": 1.996, "bader_charge_e": -2.25}}}, "gap_eV": {"r²SCAN+rVV10": 1.52, "HSE06": 2.36}}}, "changes": {"from": "AlN with Sc on 33.3% of the cation sites, stress-free", "the barrier to uniform reversal by the layered hexagonal structure, in meV per formula unit": {"r²SCAN+rVV10": -28.6, "r²SCAN": -29.3, "PBEsol": -22.0, "LDA": -22.4, "HSE06": -27.5, "methods_agree_on_the_sign": "yes"}, "the barrier on the lowest free path found, in meV per formula unit": {"r²SCAN+rVV10": -18.5, "HSE06": -15.5, "methods_agree_on_the_sign": "yes among these, but there is no value in r²SCAN"}, "the polarisation that reverses by the layered hexagonal structure, in μC/cm²": {"r²SCAN+rVV10": -3.7, "r²SCAN": -3.2, "PBEsol": -4.6, "LDA": -6.0, "methods_agree_on_the_sign": "yes"}}, "r²SCAN+rVV10_structure_at_the_top_by_the_layered_hexagonal_structure": {"cell_A": [[10.228, 0.0, 0.0], [0.0, 11.81, 0.0], [0.0, 0.0, 8.894]], "fractional_positions": {"Al": "0.9979 0.0083 0.9601; 0.1597 0.2484 0.9664; 0.9968 0.1604 0.2130; 0.9951 0.0058 0.4653; 0.1590 0.2439 0.4608; 0.9941 0.1636 0.7127; 0.1602 0.9255 0.2155; 0.9908 0.5005 0.4519; 0.9923 0.6727 0.7098; 0.1585 0.9217 0.7091; 0.3291 0.1658 0.2104; 0.5011 0.4139 0.2059; 0.5037 0.2497 0.4570; 0.3337 0.4960 0.9598; 0.5055 0.7472 0.9543; 0.5023 0.9176 0.2150; 0.5084 0.7535 0.4718; 0.5081 0.9165 0.7112; 0.8354 0.2432 0.9560; 0.6719 0.1617 0.2260; 0.6694 0.9975 0.4582; 0.8345 0.2429 0.4712; 0.6684 0.1591 0.7024; 0.8379 0.9237 0.2213; 0.6690 0.4983 0.4616; 0.8323 0.7542 0.4589; 0.6760 0.6734 0.7070; 0.8345 0.9209 0.7043", "Sc": "0.1686 0.4087 0.2190; 0.9986 0.4992 0.9763; 0.1631 0.7567 0.9675; 0.1591 0.7547 0.4634; 0.3308 0.9960 0.9677; 0.5061 0.2473 0.9800; 0.3364 0.0015 0.4658; 0.3324 0.1693 0.7203; 0.5119 0.4128 0.7271; 0.3400 0.6693 0.2164; 0.3408 0.4935 0.4711; 0.3353 0.6716 0.7173; 0.6707 0.9996 0.9719; 0.8268 0.4028 0.2143; 0.8321 0.7593 0.9686; 0.6657 0.6698 0.2212", "Ti": "0.1557 0.4130 0.7104; 0.8328 0.4162 0.7143", "Mg": "0.9970 0.6727 0.2153; 0.6687 0.5036 0.9708", "N": "0.9992 0.0041 0.2400; 0.1612 0.2332 0.2365; 0.9988 0.1662 0.4914; 0.1493 0.4090 0.4873; 0.9962 0.0034 0.7313; 0.1484 0.2521 0.7367; 0.9981 0.1690 0.9802; 0.1755 0.4098 0.9792; 0.9961 0.4981 0.2345; 0.1702 0.7657 0.2312; 0.9849 0.6589 0.4917; 0.1535 0.9291 0.4856; 0.9953 0.5032 0.7313; 0.1541 0.7595 0.7279; 0.9980 0.6678 0.9756; 0.1510 0.9296 0.9867; 0.3354 0.0027 0.2306; 0.4999 0.2468 0.2345; 0.3322 0.1820 0.4823; 0.5170 0.4078 0.4897; 0.3342 0.9894 0.7292; 0.5153 0.2391 0.7374; 0.3200 0.1723 0.9860; 0.4927 0.4204 0.9816; 0.3438 0.4906 0.2373; 0.5015 0.7639 0.2473; 0.3444 0.6706 0.4840; 0.5141 0.9146 0.4875; 0.3223 0.4895 0.7298; 0.5157 0.7557 0.7266; 0.3446 0.6594 0.9745; 0.4999 0.9031 0.9864; 0.6654 0.9996 0.2381; 0.8365 0.2313 0.2487; 0.6651 0.1627 0.4772; 0.8338 0.4111 0.4887; 0.6707 0.0000 0.7290; 0.8289 0.2418 0.7235; 0.6827 0.1695 0.9980; 0.8329 0.3996 0.9756; 0.6562 0.4913 0.2429; 0.8325 0.7666 0.2414; 0.6703 0.6649 0.4858; 0.8344 0.9219 0.4812; 0.6854 0.5104 0.7268; 0.8335 0.7595 0.7242; 0.6603 0.6727 0.9827; 0.8471 0.9302 0.9919"}}, "notes_on_the_results": {"doubts": ["In r²SCAN no saddle was found near the free path's top, so it has no value there."]}, "run_times": ["one route's r²SCAN+rVV10 relaxations and elastic bands in our DFT code, with starts and steps from PET-MAD (96 atoms): 756 s on 8 vCPUs (AMD EPYC 9755).", "a search for paths with PET-MAD, and its r²SCAN+rVV10 saddles in our DFT code, 2 runs (96 atoms): 2,150 to 4,301 s each on 16 vCPUs (Intel Xeon 6975P-C).", "r²SCAN+rVV10 single points in our DFT code, with a search for lower electronic states and Bader charges (96 atoms): 853 s on 8 vCPUs (AMD EPYC 9755).", "the phases, bands and saddle relaxed again in r²SCAN, in our DFT code, with steps from PET-MAD (96 atoms): 872 s on 8 vCPUs (AMD EPYC 9755).", "r²SCAN single points in our DFT code, with a search for lower electronic states (96 atoms): 298 s on 8 vCPUs (AMD EPYC 9755).", "the phases, bands and saddle relaxed again in PBEsol, in our DFT code, with steps from PET-MAD (96 atoms): 670 s on 8 vCPUs (AMD EPYC 9755).", "PBEsol single points in our DFT code, with a search for lower electronic states (96 atoms): 76 s on 8 vCPUs (AMD EPYC 9755).", "the phases, bands and saddle relaxed again in LDA, in our DFT code, with steps from PET-MAD (96 atoms): 496 s on 8 vCPUs (AMD EPYC 9755).", "LDA single points in our DFT code, with a search for lower electronic states (96 atoms): 95 s on 8 vCPUs (AMD EPYC 9755).", "HSE06 single points in our DFT code, with a search for lower electronic states (96 atoms): 54 s on one H100.", "r²SCAN+rVV10 single points in our DFT code, with a search for lower electronic states and Berry phases (96 atoms): 493 s on 8 vCPUs (AMD EPYC 9755).", "r²SCAN single points in our DFT code, with a search for lower electronic states and Berry phases (96 atoms): 445 s on 8 vCPUs (AMD EPYC 9755).", "PBEsol single points in our DFT code, with a search for lower electronic states and Berry phases (96 atoms): 160 s on 8 vCPUs (AMD EPYC 9755).", "LDA single points in our DFT code, with a search for lower electronic states and Berry phases (96 atoms): 129 s on 8 vCPUs (AMD EPYC 9755)."]}